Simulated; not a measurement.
{"formula": "Y6PdTe2", "space_group": "Pnma", "property": "electric field gradients and quadrupole couplings", "method": {"name": "r²SCAN+rVV10", "program": "our DFT code", "known_error": "In our tests on 74 crystals, none a known magnet or with a U, 83 quadrupole couplings lay typically 10% from the measured ones, but small ones can be far off, and in four salts with nearly degenerate d orbitals Fe's Mössbauer splittings were mostly 1.6 to 3 times too large."}, "notes": ["The gradients are for atoms at rest. Vzz is the tensor's principal value of largest size. A coupling is the size of eQVzz/h, for the isotope's tabulated quadrupole moment Q (Stone, IAEA, INDC(NDS)-0833, 2021). A site's number counts its element's sites in the structure's order.", "Spin–orbit coupling is left out, which can move the gradients at and beside Te. In our tests it moved some heavy elements' by next to nothing, and Bi's in Bi₂Se₃ by over half.", "The gradient at Pd is what is left of large parts that cancel. In our repeats of gradients over 0.3 × 10²¹ V/m² that passed our other checks, our DFT code's and VASP's sizes differed by over a quarter at 3 of 36 sites of Pd and 12 of 55 of Pt.", "The gradients are those of the magnetic state, whose order, uneven filling of the orbitals or slight distortion can give a site a gradient or an asymmetry that the structure's symmetry forbids. Where it makes a site's atoms differ, the largest is given. An NQR line leaves out the hyperfine field of that order, which would split it."], "caution": "Some of these results are doubtful; see the notes after them.", "structure": {"cell": {"a": 21.833, "b": 4.017, "c": 11.56}, "sites": [["Y", "4c", 0.0043, 0.25, 0.115], ["Y", "4c", 0.1099, 0.25, 0.7976], ["Y", "4c", 0.1584, 0.25, 0.5229], ["Y", "4c", 0.2637, 0.25, 0.2365], ["Y", "4c", 0.3586, 0.25, 0.5578], ["Y", "4c", 0.4742, 0.25, 0.8806], ["Pd", "4c", 0.4246, 0.25, 0.126], ["Te", "4c", 0.1239, 0.25, 0.2627], ["Te", "4c", 0.236, 0.25, 0.9516]], "relaxed_in": "r²SCAN+rVV10", "starting_structure": "a calculated one from the Materials Project"}, "values": {"sites": {"Y1": {"Vzz_1e21_V_per_m2": 1.41, "asymmetry": 0.29}, "Y2": {"Vzz_1e21_V_per_m2": 6.68, "asymmetry": 0.73}, "Y3": {"Vzz_1e21_V_per_m2": 1.42, "asymmetry": 0.69}, "Y4": {"Vzz_1e21_V_per_m2": 5.07, "asymmetry": 0.4}, "Y5": {"Vzz_1e21_V_per_m2": -3.67, "asymmetry": 0.04}, "Y6": {"Vzz_1e21_V_per_m2": -3.42, "asymmetry": 0.69}, "Pd": {"Vzz_1e21_V_per_m2": 10.4, "asymmetry": 0.85, "Vzz_axis": "along b", "isotope": "105Pd", "quadrupole_coupling_size_MHz": 166, "highest_NQR_line_MHz": 44.9}, "Te1": {"Vzz_1e21_V_per_m2": -5.6, "asymmetry": 0.8}, "Te2": {"Vzz_1e21_V_per_m2": 7.84, "asymmetry": 0.36}}}, "ground_state": {"method": "r²SCAN+rVV10", "program": "our DFT code", "energy_above_hull_meV_per_atom": 2, "magnetic_order": "ferromagnetic", "kind_of_order_is_decided_in_this_method": false}, "notes_on_the_results": {"notes": ["By Löwdin's projections, Pd's d orbitals hold 9.24 electrons, and dxy + dx²−y² − (dxz + dyz)/2 − dz² is +0.01, with z along the axis of Vzz. These counts move charge from anions to cations, so they compare only between sites with like neighbours, and to about 0.03 electron. A positive imbalance makes Vzz more positive, but uneven p orbitals, which aren't counted, often outweigh it.", "At Y1, Y2, Y3, Y4, Y5, Y6, Te1 and Te2, a coarser mesh of k-points may change the gradient by up to a quarter, or by 0.04 × 10²¹ V/m² where it is small.", "Where the asymmetry is near 1, Vzz's sign and axis say little.", "The remaining notes are on the crystal's structure and ground state.", "The magnetic order is undecided, since a rougher run with opposed spins, which are slight within the atomic spheres, ended near or below parallel spins and wasn't followed up. DFT often gives a metal weak moments that the real one lacks, so this one's may not be real."]}, "run_times": {"this_property": ["Our DFT code, r²SCAN+rVV10 single point with electric field gradients, 2 runs (36 atoms, spin-polarised): 3.1 min (60 k-points) and 5.1 min (108 k-points) on 16 vCPUs (AMD EPYC).", "Our DFT code, r²SCAN+rVV10 single point (36 atoms, 96 k-points, spin-polarised): 9.5 min on 16 vCPUs (AMD EPYC).", "Together these used 4.7 vCPU-hours."]}}